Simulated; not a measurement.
{"material": "amorphous SiO₂/largely crystalline HfO₂ with an oxide layer of 50% Dy and 50% Ga", "family": "dipole layers between amorphous silica and largely crystalline hafnia", "design": {"dopant": "Ga", "codopant": "Dy", "share": 50}, "added_cations_1e14_per_cm2": {"Dy": 3.63, "Ga": 3.63}, "method": "Learned potentials made this structure. NEP89 quenched the two films, and PET-MAD relaxed them, and then, with every mass set to 25 u, melted the middle of the stack at 5000 K, held it at 3200 K for 4.5 ps, cooled it to 1400 K in 9 ps and then to 100 K, and relaxed it. r²SCAN in our DFT code at 500 eV (PAW, Γ point, dipole correction) then relaxed it for up to 12 steps, towards 0.12 eV/Å. Atoms tagged 0 stayed where the potentials put them, and those tagged 2 moved as one body. The undoped stacks' and crystalline oxides' values were calculated beforehand in our DFT code, with the same PAW files. A threshold shift is the vacuum step of a blank, which is the same stack with a layer of HfO₂, less this stack's. The learned potential is poor for open 4f shells, so it melted Y in place of Dy, and only the DFT relaxation tells the two apart. There Dy is trivalent, with its 4f electrons held in the core, so their levels are left out of the gap.", "check_against_measurements": "This method missed its check: for six elements, differences between mean shifts were 0.32 V off, where 0.25 was allowed and predicting no change gives 0.44. That supports a large change's direction, and not its size. The other quantities are unchecked. Measured with Dy alone, in other stacks: about −0.25 V from a 1 nm cap, of which an unknown share reached the interface (Van Elshocht et al., Journal of Vacuum Science and Technology B 27, 209, 2009). No measured shift was compared for Ga.", "limits": "There is no silicon channel, gate metal or fixed charge, and the layer was put at the interface by hand. The potentials have no explicit long-range electrostatics. PET-MAD's energies favour large dipoles more than r²SCAN's do, so it probably exaggerates differences between layers. The slab's free faces can set its gap. The melt's height is fixed by an assumed volume for each oxide, which the added thickness mostly repeats.", "note": "This is one small glass. Its step scatters from glass to glass by 0.6 to 1.2 V, depending on the layer, so only the mean of many is a prediction. A state's shares are as our DFT code divides it among the atoms, and another division would give other shares.", "caution": "Some of these results are doubtful; see the notes after them.", "zero_of_the_shifts": "The blank only adds HfO₂ to HfO₂, which should shift nothing, yet its vacuum step lies 0.26 ± 0.05 V from that of the stack with no layer, for an unknown cause. So the zero of these shifts is unsure by about that much, and those from the blank were mostly more negative than the measured ones. This layer's mean shift is negative from the blank and positive from the stack with no layer, so the calculation doesn't show which way it moves a threshold.", "threshold_shift_of_all_cells_V": {"mean": -0.204, "standard_error": 0.069, "cells": 127, "mean_from_the_stack_with_no_layer": 0.061}, "r2SCAN": {"vacuum_step_hafnia_less_silica_eV": -0.63, "slab_gap_eV": 4.274, "highest_filled_state_shares": {"Si": 0.0, "O": 0.95, "Hf": 0.03, "Ga": 0.01, "Dy": 0.01}, "lowest_empty_state_shares": {"Si": 0.07, "O": 0.57, "Hf": 0.16, "Ga": 0.12, "Dy": 0.07}, "threshold_shift_V": -0.743, "largest_force_left_eV_per_angstrom": 0.1, "dopants": {"Dy": {"effective_coordination_number": 5.46, "oxygen_bond_angstrom": 2.297, "share_of_its_oxygens_on_Si": 0.32, "share_of_its_oxygens_on_Hf": 0.53}, "Ga": {"effective_coordination_number": 4.05, "oxygen_bond_angstrom": 1.872, "share_of_its_oxygens_on_Si": 0.27, "share_of_its_oxygens_on_Hf": 0.53}}, "Si_O_Si_bridges": 45, "oxygens_on_one_Si": 6, "O_O_bonds": 0}, "structure_from_the_learned_potentials": {"cell_angstrom": [10.5, 10.5, 29.0], "elements": "Si Si Si O Si O Si O O O O Si Si Si Si O O Si O Si Si O O Si O Si O O Si O O Si O Si O Si Si O Si Si Si O O O O O O O O Si O O O O Si O O O O O O O O O O O O O O O O O O Hf Hf O O O O O O O O O Hf O O O O O O O O Hf O O O Hf O Hf O O Hf O Hf Hf Hf O O O Hf O O Hf Hf O O Hf O O Hf Hf O O O Hf Hf O O Hf Hf O Hf O O O O Hf Hf O O Hf O O Ga Dy Dy O O O O Dy O O O O Ga Ga O Ga O O O Dy", "tags": "10111100011101110101110110100110100001000111000001010100100100000101011121111211211122212221211122121122112222222211222211212111121121211212122111111111111111111111", "positions_angstrom": [[4.498, 6.281, 10.758], [4.583, 10.281, 6.404], [8.575, 6.09, 12.379], [2.817, 0.652, 13.054], [0.234, 9.039, 12.02], [8.399, 3.901, 10.311], [7.96, 3.932, 8.79], [3.571, 0.845, 5.646], [2.392, 4.998, 7.908], [1.055, 2.014, 11.338], [5.749, 6.916, 9.937], [8.566, 8.392, 14.109], [2.43, 1.911, 6.163], [2.608, 1.422, 11.659], [4.893, 3.118, 10.738], [3.022, 0.727, 10.193], [4.439, 0.126, 8.007], [0.875, 5.661, 13.944], [9.932, 1.533, 7.662], [7.771, 3.351, 11.677], [10.046, 1.409, 11.392], [4.898, 4.729, 10.835], [4.771, 2.489, 9.185], [2.751, 7.576, 12.797], [6.342, 2.652, 11.4], [3.667, 1.329, 8.808], [3.118, 6.486, 9.988], [2.744, 3.464, 5.735], [8.448, 7.494, 6.961], [8.594, 7.719, 15.547], [3.21, 8.153, 14.235], [3.612, 7.319, 6.691], [0.797, 6.72, 15.123], [7.721, 10.218, 6.222], [0.664, 5.128, 6.042], [2.115, 6.365, 8.74], [6.062, 6.389, 8.43], [9.025, 2.424, 12.268], [2.249, 4.91, 6.283], [8.604, 1.15, 8.516], [9.87, 1.815, 6.058], [1.19, 4.128, 14.395], [10.25, 8.655, 10.524], [8.913, 6.512, 10.829], [9.361, 3.34, 5.721], [0.924, 1.578, 5.594], [7.606, 2.42, 8.331], [9.434, 7.773, 8.239], [8.337, 8.736, 5.92], [9.893, 7.297, 9.735], [4.711, 6.505, 7.569], [3.64, 2.692, 11.643], [7.852, 10.403, 7.835], [10.295, 0.068, 12.238], [9.651, 4.77, 6.465], [9.295, 4.494, 8.037], [0.666, 6.356, 9.442], [6.132, 10.405, 5.877], [3.072, 6.178, 5.635], [7.632, 4.723, 12.556], [4.128, 8.732, 6.105], [7.008, 7.414, 7.655], [8.808, 6.131, 6.13], [6.715, 4.896, 8.419], [2.352, 7.602, 7.701], [1.823, 8.668, 12.04], [8.712, 0.802, 5.479], [4.249, 7.076, 12.182], [2.51, 1.845, 7.79], [9.176, 1.055, 10.048], [7.702, 7.248, 13.166], [9.87, 5.503, 13.218], [8.607, 1.6, 23.448], [3.084, 6.771, 19.398], [8.533, 10.447, 19.286], [6.576, 5.144, 15.864], [4.562, 10.3, 17.812], [8.576, 3.351, 21.493], [4.366, 3.496, 17.792], [5.049, 1.857, 15.918], [0.922, 8.586, 23.521], [4.492, 8.583, 19.828], [7.21, 5.097, 19.65], [3.413, 5.818, 15.724], [4.731, 5.089, 21.977], [8.61, 8.593, 23.457], [8.574, 10.34, 21.501], [1.906, 5.031, 19.597], [5.851, 3.342, 21.681], [3.361, 1.593, 23.46], [8.579, 6.851, 21.492], [4.469, 1.63, 19.758], [0.606, 6.845, 21.692], [3.009, 3.334, 19.286], [6.926, 3.326, 17.831], [9.707, 5.131, 19.796], [3.362, 8.584, 23.448], [7.32, 6.842, 23.074], [2.021, 1.4, 18.977], [9.986, 5.097, 21.979], [4.537, 6.783, 18.01], [9.963, 8.28, 13.216], [7.315, 3.346, 23.074], [3.327, 6.822, 21.5], [8.334, 6.94, 19.421], [3.299, 10.332, 19.425], [9.987, 8.592, 21.99], [3.321, 10.346, 21.503], [3.322, 3.333, 21.494], [3.36, 5.08, 23.454], [9.987, 1.594, 21.986], [0.92, 1.595, 23.516], [0.917, 5.094, 23.512], [7.318, 10.344, 23.082], [5.674, 8.474, 17.822], [1.728, 3.607, 17.495], [0.599, 3.344, 21.695], [2.071, 10.34, 23.091], [6.171, 8.59, 23.505], [0.6, 10.342, 21.708], [8.343, 3.213, 19.408], [5.814, 5.055, 18.213], [6.166, 5.093, 23.503], [1.957, 9.035, 16.538], [8.607, 5.101, 23.444], [0.321, 5.048, 18.079], [5.732, 1.634, 17.93], [7.168, 1.469, 19.508], [9.853, 3.163, 18.075], [2.07, 6.836, 23.084], [0.534, 8.513, 18.062], [9.699, 6.918, 17.913], [4.73, 1.594, 21.983], [9.745, 8.599, 19.841], [6.168, 1.599, 23.506], [2.115, 1.457, 16.013], [7.073, 6.734, 17.75], [4.738, 8.588, 21.981], [0.634, 1.669, 17.384], [5.846, 10.343, 21.697], [1.987, 8.706, 19.412], [2.071, 3.34, 23.082], [5.852, 6.838, 21.683], [4.452, 5.042, 19.842], [8.196, 6.138, 16.311], [9.55, 3.371, 14.665], [5.126, 6.439, 14.648], [1.711, 6.711, 17.778], [9.831, 1.526, 15.765], [9.662, 1.555, 19.945], [7.571, 2.367, 14.728], [3.311, 10.394, 15.186], [4.776, 4.15, 14.245], [9.499, 4.871, 16.251], [1.935, 6.174, 12.82], [10.152, 10.349, 17.898], [2.328, 7.276, 15.954], [6.078, 3.288, 15.141], [7.328, 0.358, 17.218], [8.123, 0.717, 15.571], [7.27, 8.772, 19.173], [5.416, 8.313, 15.896], [8.081, 9.91, 14.261], [3.109, 3.547, 15.632]]}, "structure_after_r2SCAN": {"cell_angstrom": [10.5, 10.5, 29.0], "elements": "Si Si Si O Si O Si O O O O Si Si Si Si O O Si O Si Si O O Si O Si O O Si O O Si O Si O Si Si O Si Si Si O O O O O O O O Si O O O O Si O O O O O O O O O O O O O O O O O O Hf Hf O O O O O O O O O Hf O O O O O O O O Hf O O O Hf O Hf O O Hf O Hf Hf Hf O O O Hf O O Hf Hf O O Hf O O Hf Hf O O O Hf Hf O O Hf Hf O Hf O O O O Hf Hf O O Hf O O Ga Dy Dy O O O O Dy O O O O Ga Ga O Ga O O O Dy", "tags": "10111100011101110101110110100110100001000111000001010100100100000101011121111211211122212221211122121122112222222211222211212111121121211212122111111111111111111111", "positions_angstrom": [[4.512, 6.256, 10.722], [4.583, 10.281, 6.404], [8.517, 6.026, 12.235], [2.8, 0.637, 12.974], [0.216, 9.029, 11.96], [8.385, 3.856, 10.308], [7.96, 3.932, 8.79], [3.571, 0.845, 5.646], [2.392, 4.998, 7.908], [1.042, 2.014, 11.255], [5.758, 6.922, 9.93], [8.475, 8.354, 13.917], [2.43, 1.911, 6.163], [2.585, 1.419, 11.605], [4.877, 3.103, 10.732], [3.018, 0.704, 10.163], [4.439, 0.126, 8.007], [0.827, 5.575, 13.735], [9.932, 1.533, 7.662], [7.737, 3.283, 11.655], [10.054, 1.386, 11.349], [4.928, 4.714, 10.793], [4.771, 2.489, 9.185], [2.702, 7.53, 12.67], [6.31, 2.589, 11.38], [3.667, 1.329, 8.808], [3.134, 6.477, 9.966], [2.744, 3.464, 5.735], [8.448, 7.494, 6.961], [8.51, 7.721, 15.373], [3.117, 8.089, 14.116], [3.612, 7.319, 6.691], [0.714, 6.626, 14.918], [7.721, 10.218, 6.222], [0.664, 5.128, 6.042], [2.115, 6.365, 8.74], [6.062, 6.389, 8.43], [9.023, 2.388, 12.217], [2.249, 4.91, 6.283], [8.604, 1.15, 8.516], [9.87, 1.815, 6.058], [1.116, 4.032, 14.157], [10.196, 8.652, 10.483], [8.836, 6.468, 10.692], [9.361, 3.34, 5.721], [0.924, 1.578, 5.594], [7.606, 2.42, 8.331], [9.434, 7.773, 8.239], [8.337, 8.736, 5.92], [9.879, 7.283, 9.71], [4.711, 6.505, 7.569], [3.583, 2.715, 11.583], [7.852, 10.403, 7.835], [10.326, 0.063, 12.208], [9.651, 4.77, 6.465], [9.295, 4.494, 8.037], [0.672, 6.361, 9.446], [6.132, 10.405, 5.877], [3.072, 6.178, 5.635], [7.573, 4.673, 12.499], [4.128, 8.732, 6.105], [7.008, 7.414, 7.655], [8.808, 6.131, 6.13], [6.715, 4.896, 8.419], [2.352, 7.602, 7.701], [1.799, 8.637, 11.917], [8.712, 0.802, 5.479], [4.239, 7.034, 12.14], [2.51, 1.845, 7.79], [9.162, 1.016, 10.035], [7.652, 7.193, 12.994], [9.845, 5.448, 12.987], [8.491, 1.466, 23.109], [2.975, 6.64, 19.081], [8.422, 10.324, 18.955], [6.489, 5.05, 15.591], [4.427, 10.179, 17.444], [8.461, 3.217, 21.154], [4.253, 3.366, 17.457], [4.96, 1.713, 15.604], [0.806, 8.452, 23.182], [4.387, 8.47, 19.478], [7.098, 4.966, 19.319], [3.296, 5.69, 15.448], [4.615, 4.955, 21.639], [8.494, 8.459, 23.118], [8.458, 10.206, 21.162], [1.794, 4.9, 19.293], [5.735, 3.208, 21.342], [3.245, 1.459, 23.121], [8.464, 6.717, 21.153], [4.361, 1.482, 19.418], [0.491, 6.711, 21.353], [2.898, 3.208, 18.96], [6.813, 3.194, 17.504], [9.591, 5.001, 19.474], [3.246, 8.45, 23.109], [7.205, 6.708, 22.735], [1.903, 1.272, 18.694], [9.871, 4.963, 21.64], [4.425, 6.658, 17.685], [9.924, 8.252, 13.12], [7.199, 3.212, 22.735], [3.212, 6.688, 21.161], [8.227, 6.815, 19.107], [3.164, 10.193, 19.089], [9.871, 8.458, 21.652], [3.205, 10.212, 21.164], [3.206, 3.199, 21.155], [3.244, 4.946, 23.115], [9.872, 1.46, 21.647], [0.804, 1.461, 23.177], [0.802, 4.961, 23.173], [7.202, 10.21, 22.743], [5.575, 8.347, 17.532], [1.612, 3.486, 17.198], [0.483, 3.21, 21.356], [1.956, 10.206, 22.752], [6.056, 8.456, 23.166], [0.484, 10.208, 21.369], [8.225, 3.09, 19.076], [5.707, 4.926, 17.886], [6.05, 4.959, 23.164], [1.911, 8.943, 16.359], [8.492, 4.967, 23.106], [0.216, 4.928, 17.777], [5.624, 1.506, 17.626], [7.055, 1.346, 19.193], [9.726, 3.06, 17.735], [1.954, 6.702, 22.746], [0.419, 8.392, 17.776], [9.599, 6.791, 17.62], [4.614, 1.46, 21.644], [9.629, 8.476, 19.519], [6.052, 1.465, 23.168], [2.034, 1.34, 15.796], [6.956, 6.624, 17.46], [4.622, 8.454, 21.642], [0.519, 1.539, 17.119], [5.73, 10.209, 21.358], [1.865, 8.57, 19.145], [1.955, 3.206, 22.743], [5.737, 6.705, 21.344], [4.339, 4.903, 19.502], [8.092, 6.089, 16.021], [9.479, 3.283, 14.462], [5.028, 6.326, 14.418], [1.608, 6.59, 17.497], [9.733, 1.408, 15.479], [9.562, 1.427, 19.588], [7.475, 2.291, 14.44], [3.346, 10.314, 15.078], [4.685, 4.052, 13.976], [9.374, 4.811, 15.962], [1.904, 6.12, 12.638], [10.045, 10.211, 17.579], [2.258, 7.184, 15.732], [5.972, 3.176, 14.855], [7.224, 0.256, 16.912], [8.012, 0.643, 15.273], [7.164, 8.658, 18.862], [5.368, 8.204, 15.61], [7.929, 9.855, 13.962], [3.011, 3.412, 15.35]]}, "notes_on_the_results": {"known_limit": "Where our DFT code holds a lanthanide's 4f shell in the core, it uses pslibrary's PAW files with an added f projector. That projector was set by agreement with VASP, so a repeat in VASP isn't wholly independent. "}, "run_times": ["melt and quench of 2 cells with the learned potential PET-MAD, 64 runs (164 atoms): 2,379 to 7,115 s each on 4 vCPUs (AMD EPYC, Intel Xeon).", "r²SCAN relaxation in our DFT code, 128 runs (164 atoms): 133 to 1,207 s each on 16 vCPUs (AMD EPYC, Intel Xeon).", "HSE06 single point in our DFT code, 4 runs (164 atoms): 446 to 975 s each on 16 vCPUs (AMD EPYC, Intel Xeon)."]}